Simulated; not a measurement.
{"material": "amorphous SiO₂/largely crystalline HfO₂ with an oxide layer of 50% Nb and 50% Y", "family": "dipole layers between amorphous silica and largely crystalline hafnia", "design": {"dopant": "Nb", "codopant": "Y", "share": 50}, "added_cations_1e14_per_cm2": {"Nb": 3.63, "Y": 3.63}, "method": "Learned potentials made this structure. NEP89 quenched the two films, and PET-MAD relaxed them, and then, with every mass set to 25 u, melted the middle of the stack at 5000 K, held it at 3200 K for 4.5 ps, cooled it to 1400 K in 9 ps and then to 100 K, and relaxed it. r²SCAN at 500 eV (PAW, Γ point, dipole correction) then relaxed it for up to 12 steps, towards 0.12 eV/Å. Atoms tagged 0 stayed where the potentials put them, and those tagged 2 moved as one body. The undoped stacks' and crystalline oxides' values were calculated beforehand in the DFT code, with the same PAW files. A threshold shift is the vacuum step of a blank, which is the same stack with a layer of HfO₂, less this stack's.", "check_against_measurements": "This method missed its check: for six elements, differences between mean shifts were 0.32 V off, where 0.25 was allowed and predicting no change gives 0.44. That supports a large change's direction, and not its size. The other quantities are unchecked. No measured shift was compared for Nb. Measured with Y alone, in other stacks: −0.14 V for 0.1 nm of its oxide, and −0.22 V for 0.7 nm (Zheng et al., IEEE Transactions on Electron Devices, 2022).", "limits": "There is no silicon channel, gate metal or fixed charge, and the layer was put at the interface by hand. The potentials have no explicit long-range electrostatics. PET-MAD's energies favour large dipoles more than r²SCAN's do, so it probably exaggerates differences between layers. The slab's free faces can set its gap. The melt's height is fixed by an assumed volume for each oxide, which the added thickness mostly repeats.", "note": "This is one small glass. Its step scatters from glass to glass by 0.6 to 1.2 V, depending on the layer, so only the mean of many is a prediction. A state's shares are as the DFT code divides it among the atoms, and another division would give other shares.", "zero_of_the_shifts": "The blank only adds HfO₂ to HfO₂, which should shift nothing, yet its vacuum step lies 0.26 ± 0.05 V from that of the stack with no layer, for an unknown cause. So the zero of these shifts is unsure by about that much, and those from the blank were mostly more negative than the measured ones. This layer's mean shift is negative from the blank and positive from the stack with no layer, so the calculation doesn't show which way it moves a threshold.", "threshold_shift_of_all_cells_V": {"mean": -0.158, "standard_error": 0.061, "cells": 126, "mean_from_the_stack_with_no_layer": 0.104}, "r2SCAN": {"vacuum_step_hafnia_less_silica_eV": -1.032, "slab_gap_eV": 3.418, "highest_filled_state_shares": {"O": 0.94, "Si": 0.0, "Hf": 0.06, "Nb": 0.0, "Y": 0.0}, "lowest_empty_state_shares": {"O": 0.34, "Si": 0.01, "Hf": 0.04, "Nb": 0.58, "Y": 0.03}, "threshold_shift_V": -0.892, "largest_force_left_eV_per_angstrom": 0.034, "dopants": {"Nb": {"effective_coordination_number": 4.62, "oxygen_bond_angstrom": 1.92, "share_of_its_oxygens_on_Si": 0.16, "share_of_its_oxygens_on_Hf": 0.53}, "Y": {"effective_coordination_number": 5.51, "oxygen_bond_angstrom": 2.259, "share_of_its_oxygens_on_Si": 0.26, "share_of_its_oxygens_on_Hf": 0.42}}, "Si_O_Si_bridges": 43, "oxygens_on_one_Si": 10, "O_O_bonds": 0}, "structure_from_the_learned_potentials": {"cell_angstrom": [10.5, 10.5, 29.0], "elements": "O O O O O Si O Si O O O O Si O Si O Si O Si O O O O Si O Si Si Si O Si O O O Si O Si Si O Si Si O O Si O O Si O Si O O O O O O O Si Si O O O O Si O O O O O O Si O O Si O O O O Hf O Hf Hf Hf Hf O O O O O O O Hf O O O O O O Hf O Hf Hf O O O O O O Hf O O O O Hf O Hf O O O Hf O Hf O O O O Hf O O O O O Hf Hf Hf O O Hf Hf O O Hf O Hf Hf Hf Nb O O O Y Y O Nb Y O O O O O Y O O Nb O O O Nb O O", "tags": "111010001010100110011111111010010001111111010010001100111010000001000010112111222221212221211121221211112122112121212222221122122212111112112112111111111111111111111111", "positions_angstrom": [[4.806, 1.176, 10.429], [2.398, 7.642, 9.612], [4.908, 7.204, 10.058], [7.817, 4.798, 7.787], [0.862, 4.153, 11.648], [1.522, 1.25, 6.036], [5.402, 3.393, 7.53], [4.64, 0.647, 6.167], [8.94, 8.506, 12.822], [2.52, 8.545, 5.216], [4.239, 4.558, 9.598], [1.077, 5.396, 6.516], [4.81, 0.065, 9.22], [9.558, 6.74, 7.748], [8.636, 4.002, 6.63], [9.606, 0.917, 9.199], [3.484, 7.475, 10.819], [3.071, 0.876, 5.922], [10.462, 2.067, 8.389], [6.916, 10.114, 13.494], [0.998, 8.374, 13.345], [7.501, 6.944, 9.345], [4.381, 1.08, 13.083], [10.128, 5.216, 11.343], [10.334, 1.6, 11.611], [10.405, 8.298, 12.177], [7.633, 9.267, 16.947], [1.106, 8.886, 5.933], [6.768, 8.288, 11.54], [4.436, 5.568, 5.535], [0.708, 10.421, 5.473], [0.794, 2.862, 9.528], [4.964, 9.688, 5.533], [10.241, 6.297, 6.328], [1.336, 2.779, 5.43], [7.67, 9.39, 12.298], [4.473, 4.882, 11.194], [8.201, 0.026, 11.254], [4.014, 1.852, 11.692], [9.686, 0.366, 10.742], [5.792, 5.424, 11.905], [9.525, 5.137, 9.85], [2.011, 4.146, 6.063], [0.065, 9.486, 11.03], [1.316, 8.785, 7.56], [4.153, 4.334, 8.014], [2.363, 1.782, 11.518], [5.995, 3.208, 6.005], [0.04, 7.7, 5.55], [4.352, 5.691, 7.155], [0.155, 6.735, 11.659], [7.324, 10.4, 18.121], [7.597, 3.036, 5.9], [9.241, 5.176, 5.661], [3.243, 10.069, 9.235], [1.016, 2.611, 11.1], [6.35, 7.927, 10.009], [9.753, 3.099, 7.371], [5.969, 9.411, 9.369], [5.626, 4.54, 5.14], [3.855, 8.33, 7.455], [4.02, 8.399, 5.825], [4.667, 7.1, 5.089], [5.421, 1.825, 5.401], [1.115, 1.322, 7.581], [6.286, 9.306, 16.005], [2.792, 3.655, 7.416], [5.012, 0.698, 7.751], [2.661, 8.774, 8.477], [3.067, 4.83, 5.021], [3.237, 5.995, 11.573], [8.626, 5.834, 8.716], [2.09, 5.961, 16.176], [5.798, 0.385, 20.26], [2.255, 1.973, 23.978], [3.643, 5.327, 18.041], [4.046, 9.231, 19.818], [4.006, 7.964, 18.018], [7.504, 8.371, 23.551], [2.253, 5.785, 22.456], [0.504, 8.372, 23.554], [0.504, 3.121, 23.553], [7.504, 6.898, 22.163], [9.266, 0.14, 20.326], [0.503, 9.623, 21.969], [3.391, 7.952, 14.478], [0.505, 1.65, 22.163], [5.755, 7.226, 23.977], [0.505, 4.372, 21.971], [9.205, 6.723, 18.649], [9.252, 9.665, 23.924], [0.829, 0.168, 18.1], [2.246, 5.623, 20.176], [0.235, 8.041, 18.137], [9.253, 1.973, 23.977], [2.697, 3.342, 16.105], [4.005, 8.371, 23.554], [7.503, 1.648, 22.163], [5.676, 1.248, 18.385], [5.753, 5.784, 22.455], [9.314, 5.573, 20.333], [2.144, 0.29, 20.335], [5.746, 5.05, 20.286], [5.179, 6.821, 15.854], [2.254, 7.224, 23.979], [9.172, 8.148, 20.117], [5.753, 0.535, 22.453], [9.254, 7.224, 23.979], [1.123, 0.108, 15.132], [2.207, 8.278, 19.822], [4.002, 4.371, 21.972], [0.352, 9.467, 19.874], [7.503, 9.622, 21.967], [2.164, 6.937, 18.274], [4.002, 9.621, 21.97], [9.344, 3.048, 19.976], [2.251, 9.666, 23.927], [2.253, 0.536, 22.454], [0.504, 6.899, 22.164], [9.254, 0.536, 22.452], [5.754, 1.975, 23.978], [5.753, 4.416, 23.929], [3.791, 5.2, 14.249], [4.18, 2.671, 18.685], [7.504, 3.12, 23.554], [4.004, 1.649, 22.164], [4.075, 10.22, 15.288], [4.004, 6.897, 22.167], [7.502, 4.372, 21.97], [2.251, 4.416, 23.93], [7.686, 4.164, 19.886], [9.254, 5.785, 22.454], [7.486, 9.322, 19.923], [7.729, 2.991, 14.305], [7.987, 5.153, 18.136], [0.869, 4.232, 16.499], [3.896, 4.357, 19.843], [9.253, 4.414, 23.927], [9.543, 3.549, 16.088], [2.382, 1.604, 18.824], [5.754, 9.666, 23.926], [0.49, 4.056, 19.848], [5.721, 0.592, 14.702], [4.004, 3.12, 23.555], [4.258, 8.387, 16.13], [6.116, 1.589, 16.363], [2.118, 8.541, 16.603], [6.878, 2.784, 18.699], [5.965, 5.688, 14.029], [2.7, 9.835, 13.534], [7.743, 7.98, 17.932], [3.854, 4.784, 16.127], [2.005, 6.323, 13.78], [5.617, 4.258, 15.812], [3.427, 8.686, 11.836], [4.256, 3.421, 11.873], [1.009, 2.935, 18.094], [0.411, 5.463, 18.167], [7.429, 3.477, 16.667], [8.971, 4.792, 12.36], [3.91, 0.144, 18.314], [0.575, 9.642, 16.533], [9.093, 9.497, 16.25], [8.021, 5.639, 14.912], [2.242, 3.01, 20.279], [9.033, 4.292, 14.227], [5.778, 8.319, 20.048], [0.477, 4.798, 14.445]]}, "structure_after_r2SCAN": {"cell_angstrom": [10.5, 10.5, 29.0], "elements": "O O O O O Si O Si O O O O Si O Si O Si O Si O O O O Si O Si Si Si O Si O O O Si O Si Si O Si Si O O Si O O Si O Si O O O O O O O Si Si O O O O Si O O O O O O Si O O Si O O O O Hf O Hf Hf Hf Hf O O O O O O O Hf O O O O O O Hf O Hf Hf O O O O O O Hf O O O O Hf O Hf O O O Hf O Hf O O O O Hf O O O O O Hf Hf Hf O O Hf Hf O O Hf O Hf Hf Hf Nb O O O Y Y O Nb Y O O O O O Y O O Nb O O O Nb O O", "tags": "111010001010100110011111111010010001111111010010001100111010000001000010112111222221212221211121221211112122112121212222221122122212111112112112111111111111111111111111", "positions_angstrom": [[4.818, 1.159, 10.419], [2.409, 7.634, 9.606], [4.92, 7.155, 10.015], [7.817, 4.798, 7.787], [0.843, 4.11, 11.637], [1.522, 1.25, 6.036], [5.402, 3.393, 7.53], [4.64, 0.647, 6.167], [8.96, 8.466, 12.752], [2.52, 8.545, 5.216], [4.225, 4.526, 9.595], [1.077, 5.396, 6.516], [4.807, 0.051, 9.213], [9.558, 6.74, 7.748], [8.636, 4.002, 6.63], [9.592, 0.915, 9.17], [3.51, 7.444, 10.795], [3.071, 0.876, 5.922], [10.462, 2.067, 8.389], [6.959, 10.08, 13.458], [1.021, 8.29, 13.227], [7.521, 6.945, 9.344], [4.366, 1.021, 13.055], [10.098, 5.157, 11.308], [10.337, 1.543, 11.587], [10.411, 8.243, 12.081], [7.571, 9.101, 16.857], [1.106, 8.886, 5.933], [6.752, 8.262, 11.521], [4.436, 5.568, 5.535], [0.708, 10.421, 5.473], [0.803, 2.84, 9.525], [4.964, 9.688, 5.533], [10.241, 6.297, 6.328], [1.336, 2.779, 5.43], [7.686, 9.35, 12.254], [4.464, 4.843, 11.187], [8.2, -0.02, 11.196], [4.012, 1.815, 11.678], [9.683, 0.328, 10.694], [5.79, 5.384, 11.876], [9.518, 5.069, 9.807], [2.011, 4.146, 6.063], [0.062, 9.439, 10.94], [1.316, 8.785, 7.56], [4.153, 4.334, 8.014], [2.364, 1.746, 11.497], [5.995, 3.208, 6.005], [0.04, 7.7, 5.55], [4.352, 5.691, 7.155], [0.115, 6.681, 11.569], [7.239, 10.214, 18.039], [7.597, 3.036, 5.9], [9.241, 5.176, 5.661], [3.233, 10.076, 9.223], [1.015, 2.568, 11.094], [6.346, 7.908, 9.99], [9.753, 3.099, 7.371], [5.955, 9.387, 9.35], [5.626, 4.54, 5.14], [3.855, 8.33, 7.455], [4.02, 8.399, 5.825], [4.667, 7.1, 5.089], [5.421, 1.825, 5.401], [1.115, 1.322, 7.581], [6.24, 9.159, 15.895], [2.792, 3.655, 7.416], [5.012, 0.698, 7.751], [2.661, 8.774, 8.477], [3.067, 4.83, 5.021], [3.237, 5.969, 11.544], [8.626, 5.834, 8.716], [2.048, 5.826, 16.083], [5.714, 0.206, 20.17], [2.176, 1.793, 23.887], [3.552, 5.17, 17.963], [3.974, 9.073, 19.73], [3.937, 7.808, 17.948], [7.426, 8.191, 23.46], [2.174, 5.605, 22.365], [0.426, 8.192, 23.463], [0.426, 2.941, 23.462], [7.426, 6.718, 22.072], [9.191, -0.032, 20.231], [0.425, 9.443, 21.878], [3.335, 7.854, 14.415], [0.426, 1.47, 22.072], [5.677, 7.046, 23.886], [0.426, 4.192, 21.88], [9.137, 6.557, 18.539], [9.174, 9.485, 23.834], [0.762, 0.02, 18.025], [2.16, 5.453, 20.091], [0.157, 7.892, 18.026], [9.175, 1.793, 23.886], [2.66, 3.222, 15.972], [3.926, 8.191, 23.463], [7.425, 1.468, 22.072], [5.617, 1.09, 18.312], [5.675, 5.604, 22.364], [9.242, 5.415, 20.233], [2.089, 0.118, 20.245], [5.669, 4.874, 20.193], [5.084, 6.688, 15.811], [2.175, 7.044, 23.888], [9.093, 7.973, 20.012], [5.675, 0.355, 22.362], [9.176, 7.044, 23.888], [1.08, -0.029, 15.074], [2.124, 8.118, 19.728], [3.924, 4.191, 21.881], [0.268, 9.303, 19.785], [7.425, 9.442, 21.876], [2.091, 6.792, 18.185], [3.924, 9.441, 21.879], [9.281, 2.894, 19.876], [2.173, 9.486, 23.836], [2.175, 0.356, 22.363], [0.426, 6.719, 22.073], [9.176, 0.356, 22.361], [5.675, 1.795, 23.887], [5.675, 4.236, 23.838], [3.77, 5.094, 14.17], [4.124, 2.512, 18.613], [7.425, 2.94, 23.463], [3.926, 1.469, 22.073], [4.04, 10.113, 15.231], [3.925, 6.717, 22.076], [7.423, 4.192, 21.879], [2.172, 4.236, 23.839], [7.617, 4.009, 19.797], [9.176, 5.605, 22.364], [7.404, 9.135, 19.842], [7.64, 2.906, 14.207], [7.927, 4.98, 18.035], [0.824, 4.08, 16.4], [3.818, 4.193, 19.757], [9.175, 4.234, 23.836], [9.514, 3.341, 15.969], [2.323, 1.445, 18.747], [5.676, 9.486, 23.836], [0.422, 3.899, 19.754], [5.696, 0.479, 14.648], [3.926, 2.94, 23.464], [4.184, 8.276, 16.068], [6.083, 1.452, 16.302], [2.058, 8.394, 16.536], [6.82, 2.616, 18.628], [5.947, 5.591, 14.006], [2.686, 9.761, 13.483], [7.672, 7.792, 17.805], [3.814, 4.663, 16.055], [1.975, 6.211, 13.73], [5.575, 4.135, 15.76], [3.513, 8.666, 11.796], [4.249, 3.383, 11.863], [0.98, 2.791, 17.992], [0.338, 5.308, 18.05], [7.398, 3.315, 16.591], [8.932, 4.735, 12.31], [3.851, -0.02, 18.21], [0.506, 9.506, 16.459], [9.031, 9.364, 16.178], [8.002, 5.514, 14.898], [2.167, 2.838, 20.199], [8.982, 4.169, 14.166], [5.7, 8.141, 19.972], [0.422, 4.693, 14.381]]}, "run_times": ["melt and quench of 2 cells with the learned potential PET-MAD, 64 runs (168 atoms): 2,430 to 6,181 s each on 4 vCPUs (AMD EPYC, Intel Xeon).", "r²SCAN relaxation, 128 runs (168 atoms): 105 to 1,023 s each on 16 vCPUs (AMD EPYC, Intel Xeon).", "HSE06 single point, 4 runs (168 atoms): 433 to 1,474 s each on 16 vCPUs (AMD EPYC, Intel Xeon)."]}